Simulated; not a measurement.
{"formula": "LiAlTe2", "space_group": "I-42d", "property": "point defect", "of": {"defect": "Mg on Al's site"}, "method": {"name": "HSE06 supercell at one k-point, with the atoms held where r²SCAN+rVV10 left them after a search in PBEsol, and corrected for its size", "program": "VASP 6.6.1, with our DFT code for the band gap and the permittivities, and pydefect 0.10.1 for the correction", "known_error": "Only two deep acceptors' levels were checked, which were 0.06 and 0.13 eV deeper than measured; it binds localised holes less deeply than our study in r²SCAN, by up to 2 eV in the widest gaps."}, "notes": ["Charges from +1 to −1 were calculated, in a supercell of 48 atoms whose images lie 11.6 Å apart. There, at one mean-value k-point, away from Γ, VASP relaxed eleven defect structures with PBEsol, and then, with r²SCAN+rVV10, the best at each charge that the defect held. A relaxation stops, often at its first step in the second functional, once it is predicted to gain under 4 meV more in the first or 8 meV in the second, and that gain is counted. One that runs out of steps may have up to 50 meV left. The size correction (after Kumagai and Oba) uses a static permittivity of 7.4 to 8.0 by axis.", "This Mg has no valence electron left to give once the defect's charge is −1, so at +1 the further holes are on the host's atoms. Only the nearest neighbours are listed, so longer bonds may be left out.", "The remaining notes are on the crystal's structure and ground state.", "The gap in r²SCAN+rVV10 is typically 20 to 30% too narrow, by our tests.", "With spin–orbit coupling a gap in r²SCAN+rVV10 is usually too narrow, so it needn't be nearer the real one than the gap without."], "caution": "Some of these results are doubtful; see the notes after them.", "values": {"host_band_gap_eV": 3.08, "stable_charges": null, "transition_levels": [{"charges": "+1/-1", "above_valence_band_eV": null, "below_conduction_band_eV": null}]}, "structure": {"cell": {"a": 6.35, "c": 11.766}, "sites": [["Li", "4a", 0, 0, 0], ["Al", "4b", 0, 0, 0.5], ["Te", "8d", 0.2669, 0.25, 0.125]], "relaxed_in": "r²SCAN+rVV10", "starting_structure": "a measured one from the Crystallography Open Database"}, "ground_state": {"method": "r²SCAN+rVV10", "program": "our DFT code", "energy_above_hull_meV_per_atom": 0, "magnetic_order": "none"}, "notes_on_the_results": {"notes": ["VASP then ran HSE06 on four of the defect's structures and on the perfect cell, with the atoms held. Those are the states that were stable in r²SCAN or might become so, and the hybrid hasn't tested any other charge. The valence-band top is the perfect cell's highest level, moved by r²SCAN's step from its k-point to the true top, and the gap of 3.1 eV is HSE06's by our DFT code. These values leave out spin–orbit coupling, which narrows the ground state's gap by 0.22 eV.", "As the Fermi level rises through the gap, the defect's charge seems to go from +1 to −1. (+1/−1) isn't settled: at a charge of 0, the study in r²SCAN, with self-interaction taken out, traps its hole, and the hybrid binds it less than that study does, and by under 0.6 eV if at all, on a structure from that study. Whatever that state's energy, the charges +1 and −1 cross 0.34 eV above the valence-band top and 2.75 eV below the conduction-band bottom, so the acceptor level is at least that deep. The charge of +1 may not be stable at all, since the state at a charge of 0 may lie lower.", "Counting from the valence-band top, the study from r²SCAN+rVV10's energies, in the same gap, has (0/−1) at 0.55 eV. That study's energy at a charge of 0 isn't plain r²SCAN's, whose self-interaction tends to spread a carrier. The trapped hole's energy is taken from its orbital, as calculated in the same structure without that carrier.", "At a charge of −1, it has 4 Te at 2.75 Å, where Al had 4 Te at 2.62 Å. At a charge of +1, it has 4 Te at 2.64 to 2.87 Å, where Al had 4 Te at 2.62 Å, and lies 0.7 Å off the site, and 2 Te atoms have moved 0.8 Å off their sites, and two Te have formed a bond of 2.88 Å.", "With self-interaction taken out, the study in r²SCAN traps a hole 0.55 eV from the valence-band top, at a charge of 0. Methods can differ by half an eV or more on such a carrier, even on one structure.", "These further numbers aren't settled. A state at a charge of 0 isn't counted, since a carrier is bound less than in r²SCAN with its self-interaction taken out. If it is counted, then by HSE06's own states, at +1, 0 and −1, the metastable (0/−1) lies 0.25 eV above the valence-band top.", "No starting structure put a second hole into the first one's distortion, so a state with two may lie lower than any here, which would deepen its level or add one.", "HSE06 often makes so wide a gap too narrow, by a few tenths of an eV or, in the widest, by over 2 eV, so levels may lie further from one edge or both than is given, and one just inside the true gap may be missed."]}, "run_times": {"this_property": ["Our DFT code, r²SCAN single point, 2 runs (8 atoms): 8 s (36 k-points) and 10 s (200 k-points) on 4 vCPUs (AMD EPYC).", "Our DFT code, r²SCAN single point with band energies, 2 runs (8 atoms, 36 k-points): 7 s (bands at 10 k-points) and 14 s (bands at 49 k-points) on 4 vCPUs (AMD EPYC).", "Our DFT code, HSE06 single point with band energies (8 atoms, 75 k-points, bands at 4 k-points): 49 s on 16 vCPUs (AMD EPYC).", "Our DFT code, r²SCAN single point with band energies (8 atoms, 75 k-points, bands at 4 k-points): 7 s on 4 vCPUs (AMD EPYC).", "Our DFT code, r²SCAN DFPT Γ-point phonons, permittivity and Born charges with their ground state (8 atoms, 75 k-points, further k-points of its own for the field's response): 36 s on 16 vCPUs (AMD EPYC).", "pydefect, finite-size charge corrections, 18 runs: 2 to 3 s each on 4 vCPUs, summing to 47 s.", "Its runs, timed or not, include those on the perfect crystal, and the semilocal search for the defect's structures."]}}